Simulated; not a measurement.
{"formula": "WFe4Ge", "space_group": "Imma", "property": "electric field gradients and quadrupole couplings", "method": {"name": "r²SCAN", "program": "dft", "known_error": "In our tests on 74 crystals, none a known magnet or with a U, 83 quadrupole couplings lay typically 10% from the measured ones, but small ones can be far off, and in four salts with nearly degenerate d orbitals Fe's Mössbauer splittings were mostly 1.6 to 3 times too large."}, "notes": ["The gradients are for atoms at rest. Vzz is the tensor's principal value of largest size. A coupling is the size of eQVzz/h, for the isotope's tabulated quadrupole moment Q (Stone, IAEA, INDC(NDS)-0833, 2021). A site's number counts its element's sites in the structure's order.", "Spin–orbit coupling is left out, which can move the gradients at and beside W. In our tests it moved some heavy elements' by next to nothing, and Bi's in Bi₂Se₃ by over half.", "We haven't compared a gradient at W with measurement, so the known error doesn't cover it.", "The gradients are those of the magnetic state, whose order, uneven filling of the orbitals or slight distortion can give a site a gradient or an asymmetry that the structure's symmetry forbids. Where it makes a site's atoms differ, the largest is given. An NQR line leaves out the hyperfine field of that order, which would split it.", "The remaining notes are on the crystal's structure and ground state.", "r²SCAN puts the magnetic metals Cr, Fe and Co too low in energy beside many of their compounds, so one that has been made can seem unstable, most of all where that element is among its competing phases.", "r²SCAN can give a metal moments that are too large, or that the real one lacks, and can choose the wrong order."], "caution": "Some of these results are doubtful; see the notes after them.", "structure": {"cell": {"a": 4.184, "b": 8.535, "c": 8.524}, "sites": [["W", "4e", 0, 0.25, 0.1203], ["Fe", "8h", 0, 0.0752, 0.3721], ["Fe", "8h", 0, 0.0838, 0.873], ["Ge", "4e", 0, 0.25, 0.6085]], "relaxed_in": "r²SCAN", "starting_structure": "a calculated one from the Alexandria database"}, "values": {"sites": {"W": {"Vzz_1e21_V_per_m2": 5.66, "asymmetry": 0.27}, "Fe1": {"Vzz_1e21_V_per_m2": -2.16, "asymmetry": 0.99}, "Fe2": {"Vzz_1e21_V_per_m2": -4.15, "asymmetry": 0.07}, "Ge": {"Vzz_1e21_V_per_m2": -3.27, "asymmetry": 0.02, "Vzz_axis": "along a", "isotope": "73Ge", "quadrupole_coupling_size_MHz": 15.5, "highest_NQR_line_MHz": 2.59}}}, "ground_state": {"method": "r²SCAN", "program": "dft", "energy_above_hull_meV_per_atom": 103, "magnetic_order": "antiferromagnetic"}, "notes_on_the_results": {"notes": ["By Löwdin's projections, Ge's p orbital along the axis of Vzz holds 1.14 electrons, and the two across it 1.12 each on average. These counts move charge from anions to cations, so they compare only between sites with like neighbours, and to about 0.03 electron. In our tests an imbalance of under 0.2 electron followed the gradient poorly.", "At W, Fe1 and Fe2, a coarser mesh of k-points may change the gradient by up to a quarter, or by 0.04 × 10²¹ V/m² where it is small.", "Where the asymmetry is near 1, Vzz's sign and axis say little.", "The remaining notes are on the crystal's structure and ground state.", "Against the structure on which the magnetic orders were first compared, the lowest one's relaxation strains the crystal by up to 1.7% and shifts atoms by up to 0.10 Å."]}, "run_times": {"this_property": ["r²SCAN single point with electric field gradients, 2 runs (24 atoms, spin-polarised): 91 s (300 k-points) and 2.8 min (648 k-points) on 16 vCPUs (Intel Xeon).", "r²SCAN single point (24 atoms, 300 k-points, spin-polarised): 1.9 min on 16 vCPUs (Intel Xeon).", "Together these used 98 vCPU-minutes."]}}